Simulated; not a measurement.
{"formula": "Sr4Ru6O18Cl", "space_group": "I23", "property": "band gap", "method": {"name": "HSE06, without phonons or spin–orbit coupling", "program": "dft", "known_error": "In our one test on a magnet of a 4d or 5d metal HSE06's gap was about 2 eV wider than the measured one, and in 44 magnetic insulators of 3d metals it missed by 0.7 eV on average."}, "notes": ["The least direct gap is taken within one spin.", "The remaining notes are on the crystal's structure and ground state.", "Without a U, r²SCAN can turn an insulating oxide or halide with moments into a metal.", "r²SCAN can give a metal moments that are too large, or that the real one lacks, and can choose the wrong order."], "caution": "Some of these results are doubtful; see the notes after them.", "structure": {"cell": {"a": 9.264}, "sites": [["Sr", "8c", 0.1851, 0.1851, 0.1851], ["Ru", "12e", 0.1611, 0.5, 0], ["Cl", "2a", 0, 0, 0], ["O", "12d", 0.367, 0, 0], ["O", "24f", 0.023, 0.2881, 0.6644]], "relaxed_in": "r²SCAN", "starting_structure": "a calculated one from the Materials Project"}, "values": {"band_gap_eV": 0.58, "gap_type": "between opposite spins", "valence_top_at": "H", "conduction_bottom_at": "H", "least_direct_gap_eV": 0.61, "least_direct_gap_at": "H"}, "ground_state": {"method": "r²SCAN", "program": "dft", "energy_above_hull_meV_per_atom": 0, "band_gap_eV": 0.0, "magnetic_order": "ferrimagnetic", "kind_of_order_is_decided_in_this_method": false}, "notes_on_the_results": {"notes": ["The valence top is in the majority spin, and the conduction bottom in the other.", "HSE06's state is the lower of two that were found with the d or f orbitals filled differently, by 1 meV per atom.", "The structure was relaxed as a metal's, since r²SCAN leaves it no gap.", "The remaining notes are on the crystal's structure and ground state.", "The magnetic order is undecided, since the lowest states are too close to rank with confidence.", "In its magnetic order, a distortion strains the crystal by up to 0.3% and shifts atoms by up to 0.01 Å, which is averaged out in the structure that is given.", "The ground state leaves out spin–orbit coupling, which is strong on Ru, and can change or remove the moments, and with them the order and any gap."]}, "run_times": {"this_property": ["HSE06 single point with band energies (29 atoms, 32 k-points, bands at 4 k-points, spin-polarised): 2.5 min on 16 vCPUs (AMD EPYC).", "HSE06 single point with band energies, 2 runs (29 atoms, 32 k-points, spin-polarised): 2.2 min (bands at 7 k-points) and 2.6 min (bands at 4 k-points) on 32 vCPUs (AMD EPYC).", "PBEsol+U single point (29 atoms, 2×2×2 k-mesh, spin-polarised): 25 s on 4 vCPUs (AMD EPYC).", "PBEsol+U search for the lowest filling of the orbitals (29 atoms, 2×2×2 k-mesh, spin-polarised, light settings): 6.4 min on 4 vCPUs (AMD EPYC).", "PBEsol+U single point, 5 runs (29 atoms, 2×2×2 k-mesh, spin-polarised): 22 to 54 s each on 4 vCPUs (AMD EPYC), summing to 3.5 min.", "Together these used 4.0 vCPU-hours."]}}